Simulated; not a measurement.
{"formula": "Y2ZnSe4", "space_group": "Fd-3m", "property": "point defect", "of": {"defect": "Zn on Se's site"}, "method": {"name": "r²SCAN+rVV10 supercell at one k-point, searched from several starting structures in PBEsol, corrected for its size, and set against HSE06's band edges", "program": "VASP 6.6.1, with our DFT code for the band edges and the permittivity, and pydefect 0.10.1 for the correction"}, "notes": ["Charges from +2 to −4 were calculated, in a supercell of 56 atoms whose images lie 11.4 Å apart. There, at one mean-value k-point, away from Γ, VASP relaxed 14 defect structures with PBEsol, and then, with r²SCAN+rVV10, the best at each charge that the defect held. A relaxation stops, often at its first step in the second functional, once it is predicted to gain under 4 meV more in the first or 8 meV in the second, and that gain is counted. One that runs out of steps may have up to 50 meV left. The size correction (after Kumagai and Oba) uses a static permittivity of 14.6.", "Only the nearest neighbours are listed, so longer bonds may be left out.", "The remaining notes are on the crystal's structure and ground state.", "A real form can lie above another if it is made at high pressure or temperature. DFT can also misrank two forms, as r²SCAN puts rutile above anatase, and hcp Co above bcc."], "caution": "Some of these results are doubtful; see the notes after them.", "structure": {"origin_choice": 2, "cell": {"a": 11.412}, "sites": [["Y", "16c", 0, 0, 0], ["Zn", "8b", 0.375, 0.375, 0.375], ["Se", "32e", 0.2492, 0.2492, 0.2492]], "relaxed_in": "r²SCAN+rVV10", "starting_structure": "a calculated one from the Materials Project"}, "values": {"host_band_gap_eV": 1.06, "stable_charges": null, "transition_levels": [{"charges": "+2/+1", "above_valence_band_eV": 1.0, "below_conduction_band_eV": 0.06, "kind": "shallow donor"}, {"charges": "+1/0", "above_valence_band_eV": 1.04, "below_conduction_band_eV": 0.01, "kind": "shallow donor"}], "formation_energy_with_fermi_level_at_valence_band_top_eV": {"+2": -0.16, "+1": 0.84, "0": 1.89}, "formation_energy_with_fermi_level_in_mid_gap_eV": 0.9, "growth_for_these_energies": {"favours_the_defect": "most", "chemical_potentials_from_elements_at_0_K_eV": {"Zn": 0.0, "Se": -1.66}, "in_equilibrium_with": ["the phases into which the crystal would decompose, in its place", "elemental Zn", "solid ZnSe from the Materials Project"]}, "opposite_growth": {"chemical_potentials_from_elements_at_0_K_eV": {"Zn": -1.42, "Se": -0.23}, "in_equilibrium_with": ["the phases into which the crystal would decompose, in its place", "solid Y₂Se₃ from the Materials Project", "solid ZnSe from the Materials Project", "solid Y₈Se₁₅ (structure by analogy)"], "adds_to_formation_energy_eV": 2.85}}, "ground_state": {"method": "r²SCAN+rVV10", "program": "our DFT code", "energy_above_hull_meV_per_atom": 47, "magnetic_order": "none"}, "notes_on_the_results": {"notes": ["Aligned by the mean electrostatic potential, HSE06's valence-band top lies 0.28 eV below r²SCAN+rVV10's, and its conduction-band bottom 0.16 eV above r²SCAN+rVV10's, whose gap is 0.62 eV with the supercell's settings. Unless it is said below, a deep level stays put while those edges move, so its depth changes by that edge's shift.", "The level (+2/+1) is shallow: no deeper state of its electron was found by a search that began in PBEsol, and a hydrogen-like model with a calculated band mass of 0.22 free-electron masses binds it by roughly 0.055 eV. The level (+1/0) is shallow: no deeper state of its electron was found by a search that began in PBEsol, and a hydrogen-like model with a calculated band mass of 0.22 free-electron masses binds it by roughly 0.014 eV.", "At a charge of +2, it has 1 Zn at 2.77 Å, 2 Se at 3.03 to 3.07 Å and 2 Y at 3.20 Å, where Se had 1 Zn at 2.49 Å and 3 Y at 2.84 Å (of which 1 Y is now 4.17 Å away), and lies 1.2 Å off the site.", "These energies put the crystal 47 meV per atom above its competing phases of other formulas, so it is taken as level with them, which narrows the chemical potentials' range or fixes them.", "A separate search, for the crystal's doping limits, found this defect lower, with a formation energy at the valence-band top of −0.77 eV at a charge of +4. So which charges are stable isn't settled, nor is any level or energy that this undercuts.", "These numbers aren't settled, and are only for information. The charges that came out stable are +2, +1 and 0.", "With the Fermi level less than 0.08 eV above the valence-band top its energy is below zero, so it would form until it had pushed the Fermi level back.", "The remaining notes are on the crystal's structure and ground state.", "Another structure of this formula, one built by analogy with a form of Y₂ZnS₄, in space group Pnma, lies 24 meV per atom below the crystal.", "At its size, the gap in r²SCAN+rVV10 is typically 20 to 40% too narrow, by our tests, and can be under half the real one."], "on_the_method": {"known_error": "This sort of defect wasn't checked systematically, but donors' levels deeper than 0.1 eV were 0.4 eV from measured ones on average, and anion vacancies' 0.6 eV; formation energies were 0.5 eV off for Schottky and Frenkel pairs, nearly all in halides, and a like calculation of neutral oxygen vacancies was 0.8 eV off."}}, "run_times": {"this_property": ["Our DFT code, r²SCAN single point, 2 runs (14 atoms): 7 s (3×3×3 k-mesh) and 12 s (5×5×5 k-mesh) on 4 vCPUs (AMD EPYC).", "Our DFT code, r²SCAN single point with band energies, 2 runs (14 atoms, 4×4×4 k-mesh): 11 s (bands at 2 k-points) and 21 s (bands at 32 k-points) on 4 vCPUs (AMD EPYC).", "Our DFT code, HSE06 single point (14 atoms, 4×4×4 k-mesh): 40 s on 16 vCPUs (Intel Xeon).", "Our DFT code, r²SCAN single point with band energies (14 atoms, 4×4×4 k-mesh, bands at 4 k-points): 13 s on 4 vCPUs (Intel Xeon).", "Our DFT code, r²SCAN DFPT Γ-point phonons, permittivity and Born charges with their ground state (14 atoms, 5×5×5 k-mesh, 7×7×7 k-mesh for the density and further k-points of its own for the field's response): 74 s on 16 vCPUs (AMD EPYC).", "pydefect, finite-size charge corrections, 12 runs: 2 s each on 4 vCPUs (Intel Xeon), summing to 24 s.", "Its runs, timed or not, include those on the perfect crystal, and any on an element, but not those behind its hull of competing phases."]}}